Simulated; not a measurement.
{"formula": "Ho5V2O12", "space_group": "P-1", "property": "band gap", "method": {"name": "HSE06, without phonons or spin–orbit coupling", "program": "our DFT code", "known_error": "In our tests on seven magnetic oxides of Ti or V, HSE06's gap was 0.9 to 2.2 eV wider than the measured one."}, "notes": ["Whether the gap is direct is judged in the zone of the magnetic cell, which is twice as large as the crystal's primitive cell and folds its bands.", "Real 4f levels can lie within the gap, and absorb light below it.", "HSE06 can hold up moments and open a false gap in a compound that is really a metal, as many with one d electron or a mixed valence are.", "The remaining notes are on the crystal's structure and ground state.", "Ho is calculated as trivalent, with its 4f electrons held in the core, so their moment and levels are left out. Its PAW file is pslibrary's, regenerated with an added f projector that was set by agreement with VASP.", "r²SCAN+U can choose the wrong magnetic order, or give one to a crystal that really has none.", "A U can give moments to a compound with one d electron that really has none, as it does the metal SrVO₃, and VO₂, whose ions really pair."], "caution": "The crystal's structure or ground state is in some doubt; see the notes after the results.", "values": {"band_gap_eV": 1.8, "gap_type": "direct", "least_direct_gap_eV": 1.8, "sizes_of_the_largest_moments_within_atomic_spheres_μB": {"V": 0.4}}, "structure": {"cell": {"a": 5.722, "b": 6.66, "c": 7.214, "alpha": 105.66, "beta": 90.23, "gamma": 115.29}, "sites": [["Ho", "1a", 0, 0, 0], ["Ho", "2i", 0.3075, 0.6116, 0.1414], ["Ho", "2i", 0.3077, 0.6197, 0.6697], ["V", "2i", 0.2333, 0.0003, 0.4801], ["O", "2i", 0.0034, 0.0016, 0.6859], ["O", "2i", 0.0955, 0.6914, 0.9225], ["O", "2i", 0.101, 0.6833, 0.4235], ["O", "2i", 0.4045, 0.3066, 0.0757], ["O", "2i", 0.4171, 0.3179, 0.5806], ["O", "2i", 0.4882, 1, 0.3173]], "relaxed_in": "r²SCAN+U (U = 1 eV on V)", "starting_structure": "a calculated one from the Alexandria database"}, "ground_state": {"method": "r²SCAN+U", "program": "our DFT code", "energy_above_hull_meV_per_atom": 7, "band_gap_eV": 1.07, "magnetic_order_without_4f_moments": "antiferromagnetic"}, "notes_on_the_results": {"notes": ["The remaining notes are on the crystal's structure and ground state.", "The crystal's relaxation began in space group C2/m with 19 atoms in the primitive cell, and didn't keep that symmetry.", "The pattern of the opposed spins is in doubt, since the order that was lowest in rougher runs seems to lack a change of structure by which the ground state gained."]}, "run_times": {"this_property": ["Our DFT code, HSE06 single point with band energies (38 atoms, 18 k-points, bands at 8 k-points, spin-polarised): 18 min on 16 vCPUs (AMD EPYC)."]}}